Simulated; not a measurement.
{"formula": "Co2Pt", "space_group": "Immm", "property": "band gap", "method": {"name": "HSE06, without phonons or spin–orbit coupling", "program": "dft", "known_error": "In our tests HSE06 closed several narrow gaps, of up to 0.3 eV, and an optical one of 0.75 eV. A zero can also be false where the real crystal has a lower symmetry."}, "notes": ["The remaining notes are on the crystal's structure and ground state.", "r²SCAN puts the magnetic metals Cr, Fe and Co too low in energy beside many of their compounds, so one that has been made can seem unstable, most of all where that element is among its competing phases.", "r²SCAN can give a metal moments that are too large, or that the real one lacks, and can choose the wrong order."], "values": {"band_gap_eV": 0.0}, "structure": {"cell": {"a": 2.642, "b": 3.575, "c": 7.951}, "sites": [["Co", "4i", 0, 0, 0.3245], ["Pt", "2a", 0, 0, 0]], "relaxed_in": "r²SCAN", "starting_structure": "a calculated one from the Alexandria database"}, "ground_state": {"method": "r²SCAN", "program": "dft", "energy_above_hull_meV_per_atom": 71, "band_gap_eV": 0.0, "band_gap_with_spin_orbit_eV": 0.0, "magnetic_order": "ferromagnetic"}, "notes_on_the_results": {"notes": ["Neither spin has a gap at the Fermi level in HSE06.", "The remaining notes are on the crystal's structure and ground state.", "Another structure of this formula, one from Alexandria in space group Pnma, lies 31 meV per atom below the crystal."]}, "run_times": {"this_property": ["HSE06 single point with band energies (3 atoms, 384 k-points, bands at 10 k-points, spin-polarised): 16 s on 16 vCPUs (AMD EPYC).", "HSE06 single point (3 atoms, 384 k-points, spin-polarised): 2.7 min on 16 vCPUs (AMD EPYC).", "Together these used 47 vCPU-minutes."]}}